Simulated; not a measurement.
{"formula": "YAgGe2", "space_group": "P4/mmm", "property": "Bader charges", "method": {"name": "r²SCAN, with Bader's analysis of the density", "program": "our DFT code", "known_error": "In our tests on over 100 crystals, our DFT code's and VASP's mean charges of an element differed by 0.01 e in the median, and by about 0.3 e at most, in perchlorates, where our DFT code's match a calculation with all the electrons."}, "notes": ["A Bader charge is not an oxidation state: in a salt it's usually smaller, and in an alloy it also counts how the atoms share the space.", "Our own script averages the atoms' charges, and gives any maximum of the density on a bond between two like atoms of a non-metal or metalloid to those atoms.", "Electrons between the atoms, as in an electride, count as an atom's unless the density has a maximum there."], "values": {"mean_charges_e": {"Y": 1.62, "Ag": -0.32, "Ge": -0.65}, "mean_basin_volumes_Å3": {"Y": 14.9, "Ag": 20.1, "Ge": 22.2}}, "structure": {"cell": {"a": 4.397, "c": 4.099}, "sites": [["Y", "1a", 0, 0, 0], ["Ag", "1c", 0.5, 0.5, 0], ["Ge", "2e", 0, 0.5, 0.5]], "relaxed_in": "r²SCAN", "starting_structure": "a calculated one from the Alexandria database"}, "ground_state": {"method": "r²SCAN", "program": "our DFT code", "energy_above_hull_meV_per_atom": 166, "magnetic_order": "none"}, "run_times": {"this_property": ["Our DFT code, r²SCAN single point with Bader charges (4 atoms, 2,662 k-points): 17 s on 4 vCPUs (Intel Xeon)."]}}